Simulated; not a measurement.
{"formula": "Mg8PdBi2", "space_group": "C2/m", "property": "Bader charges", "method": {"name": "r²SCAN, with Bader's analysis of the density", "program": "our DFT code", "known_error": "In our tests on over 100 crystals, our DFT code's and VASP's mean charges of an element differed by 0.01 e in the median, and by about 0.3 e at most, in perchlorates, where our DFT code's match a calculation with all the electrons."}, "notes": ["Sites are numbered by element in the order of the structure's list, and are given only where an element's atoms differ by 0.05 e or more.", "A Bader charge is not an oxidation state: in a salt it's usually smaller, and in an alloy it also counts how the atoms share the space.", "Our own script averages the atoms' charges, and gives any maximum of the density on a bond between two like atoms of a non-metal or metalloid to those atoms.", "Electrons between the atoms, as in an electride, count as an atom's unless the density has a maximum there.", "The values leave out spin–orbit coupling."], "structure": {"cell": {"a": 20.761, "b": 4.427, "c": 5.883, "beta": 96.04}, "sites": [["Mg", "4i", 0.0708, 0, 0.6455], ["Mg", "4i", 0.1326, 0, 0.1488], ["Mg", "4i", 0.2382, 0, 0.8021], ["Mg", "4i", 0.47, 0, 0.7619], ["Pd", "2a", 0, 0, 0], ["Bi", "4i", 0.34, 0, 0.4806]], "relaxed_in": "r²SCAN", "starting_structure": "a calculated one from the Alexandria database"}, "values": {"mean_charges_e": {"Mg": 1.13, "Pd": -4.25, "Bi": -2.38}, "charges_of_unlike_sites_e": {"Mg1": 1.32, "Mg2": 1.21, "Mg3": 0.64, "Mg4": 1.34}, "mean_basin_volumes_Å3": {"Mg": 12.6, "Pd": 57.7, "Bi": 55.1}}, "ground_state": {"method": "r²SCAN", "program": "our DFT code", "energy_above_hull_meV_per_atom": 100, "magnetic_order": "none"}, "run_times": {"this_property": ["Our DFT code, r²SCAN single point with Bader charges (11 atoms, 336 k-points): 18 s on 16 vCPUs (AMD EPYC)."]}}